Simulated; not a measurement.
{"formula": "MnRh5Pd2", "space_group": "I4/mmm", "property": "orbital make-up of the electronic states", "method": {"name": "r²SCAN, with Löwdin's projections of the states", "program": "our DFT code", "known_error": "In our tests on 61 crystals, our DFT code and VASP agreed within 0.05 eV on a centre and 1 point on a share nine times in ten, but another choice of orbitals often changes a share by 10 to 60% of itself, and typically moves a centre by 0.1 eV, or by 0.3 for an early metal's d and 0.7 for a metal's p."}, "notes": ["Our DFT code projects the states on free atoms' orbitals, made orthogonal by Löwdin's method, and our own script averages over energy, so counts and shares are approximate.", "A shell's centre is the mean energy of the middle 80% of its filled states, over all its element's atoms, and its marks are the means around their 10% and 90% points. Its count includes its share of the bonds, so a formally empty shell has one too.", "Energies are from the Fermi level, and states are counted down to −12 eV. A shell may have gaps between its marks, so its centre is a mean and needn't be a level. Weight in a distant band can pull a mark far out, and the centre too.", "Densities of states are of both spins, and are converged to about 5%, except beside narrow peaks and in dips. Those at the Fermi level are averaged over about 0.1 eV, so beside a steep edge they take in its tail.", "The rest of the states lies in shells that aren't named, such as most elements' outer s, or in no orbital, as between the atoms. Most metals' empty p shells aren't projected on, so their neighbours' counts and shares take in part of that weight.", "The remaining notes are on the crystal's structure and ground state.", "A non-collinear magnetic order, of which none was calculated, may be lower.", "r²SCAN can give a metal moments that are too large, or that the real one lacks, and can choose the wrong order."], "structure": {"cell": {"a": 3.82, "c": 15.347}, "sites": [["Mn", "2a", 0, 0, 0], ["Rh", "2b", 0, 0, 0.5], ["Rh", "8g", 0, 0.5, 0.1203], ["Pd", "4e", 0, 0, 0.2505]], "relaxed_in": "r²SCAN", "starting_structure": "a calculated one from the Alexandria database"}, "values": {"filled_shells": {"Mn 3d": {"electrons_per_atom": 5.5, "centre_eV": -2.94, "lower_mark_eV": -5.0, "upper_mark_eV": -0.9}, "Rh 4d": {"electrons_per_atom": 8.2, "centre_eV": -2.76, "lower_mark_eV": -5.1, "upper_mark_eV": -0.5}, "Pd 4d": {"electrons_per_atom": 9.2, "centre_eV": -3.08, "lower_mark_eV": -5.1, "upper_mark_eV": -0.8}}, "states_at_the_fermi_level_per_eV_per_atom": 1.32, "mean_states_per_eV_per_atom_in_ranges_from_the_fermi_level": {"−1.5 to 0 eV": 1.44, "−0.3 to 0 eV": 1.42, "0 to 0.3 eV": 1.16, "0 to 1.5 eV": 0.75}, "shares_at_the_fermi_level_percent": {"Rh 4d": 68, "Pd 4d": 20, "Mn 3d": 6, "the rest": 6}, "states_at_the_fermi_level_per_eV_per_atom_of_its_element": {"Mn 3d": 0.61, "Rh 4d": 1.44, "Pd 4d": 1.08}}, "ground_state": {"method": "r²SCAN", "program": "our DFT code", "energy_above_hull_meV_per_atom": 102, "magnetic_order": "antiferromagnetic"}, "notes_on_the_results": {"notes": ["Within 1.5 eV of the Fermi level the density of states, per eV and atom and averaged over about 0.1 eV, is highest (1.54) at −1.05 eV. Within 1.5 eV of the Fermi level it is lowest (0.25) at +1.35 eV."]}, "run_times": {"this_property": ["Our DFT code, r²SCAN single point with density of states (16 atoms, 7×7×7 k-mesh, 2,028-point k-mesh for the density of states, spin-polarised): 1.8 min on 16 vCPUs (AMD EPYC)."]}}